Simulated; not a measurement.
{"material": "amorphous Co₄₆Fe₂₉B₂₀Ta₅", "nominal_atomic_percent": {"B": 20.0, "Co": 46.0, "Fe": 29.0, "Ta": 5.0}, "how_its_cells_were_made": "The learned potential PET-OMat-S 1.0 cooled 4 melts of about 100 atoms (starting temperature 2500 to 3000 K) at 68 to 83 K/ps, with its pressure corrected to DFT's, to 45% of their starting temperature, and then to 300 K in a few ps. VASP, in r²SCAN at one k-point, with collinear spin from a ferromagnetic start, then relaxed each glass's atoms and volume at 0 K. So fast a quench leaves more disorder than a real glass has, and the composition may really crystallise or unmix.", "cell": "Number 1 of 4. One cell's values scatter about the glass's.", "atoms_in_the_cell": {"B": 20, "Co": 45, "Fe": 29, "Ta": 5}, "structure": {"method": "A learned potential's quench, relaxed in r²SCAN by VASP.", "cubic_cell_side_angstrom": 10.088, "positions_angstrom": {"B": [[0.78, 10.0, 5.36], [2.42, 8.19, 2.63], [5.79, 8.42, 2.03], [2.95, 2.73, 0.27], [9.51, 0.17, 8.1], [3.99, 0.38, 6.02], [6.97, 8.9, 5.41], [6.33, 7.24, 5.92], [4.92, 6.78, 9.27], [0.43, 5.39, 1.85], [4.57, 2.09, 5.9], [2.49, 1.62, 3.31], [9.83, 3.15, 7.55], [7.02, 1.83, 9.91], [9.1, 7.07, 3.81], [3.74, 10.01, 7.71], [3.36, 5.29, 3.43], [7.37, 5.45, 9.7], [1.13, 0.4, 0.05], [2.35, 5.29, 7.42]], "Co": [[6.95, 3.74, 0.66], [6.47, 9.99, 3.45], [3.79, 1.89, 1.91], [1.55, 4.25, 0.59], [5.5, 4.85, 8.94], [0.13, 8.78, 6.82], [6.72, 6.84, 8.22], [8.04, 1.93, 4.07], [9.52, 4.96, 6.42], [1.93, 10.07, 2.06], [7.98, 0.03, 9.78], [6.18, 6.43, 0.85], [8.47, 6.1, 2.11], [1.66, 3.43, 6.94], [0.68, 4.81, 8.55], [0.56, 1.25, 3.84], [8.15, 2.91, 6.18], [1.44, 2.22, 9.01], [1.58, 7.38, 8.2], [0.52, 6.52, 0.14], [2.53, 2.08, 5.28], [9.76, 0.16, 1.44], [7.84, 1.33, 1.78], [3.55, 1.82, 7.65], [4.58, 1.12, 4.15], [9.14, 4.76, 0.23], [0.43, 5.64, 3.84], [4.94, 8.56, 4.81], [2.42, 4.84, 5.19], [9.96, 8.81, 9.4], [0.42, 1.37, 6.77], [0.84, 8.18, 4.39], [6.1, 3.16, 5.0], [1.86, 3.67, 3.04], [6.29, 4.85, 2.74], [4.11, 3.46, 3.87], [2.27, 6.26, 2.02], [4.15, 9.45, 2.55], [4.68, 6.83, 2.87], [5.65, 0.57, 8.64], [6.0, 2.52, 2.58], [5.75, 0.41, 1.1], [3.73, 8.43, 8.8], [6.29, 0.79, 5.99], [2.72, 8.69, 6.39]], "Fe": [[2.9, 6.09, 9.56], [6.71, 5.13, 6.61], [5.39, 8.9, 7.08], [6.91, 7.38, 3.68], [9.29, 2.33, 9.9], [4.07, 7.73, 0.91], [7.98, 1.53, 7.97], [8.33, 7.33, 10.05], [7.75, 8.94, 7.65], [3.37, 0.51, 10.01], [4.15, 4.01, 6.5], [5.94, 2.8, 7.58], [2.98, 7.12, 4.43], [8.61, 0.37, 5.93], [7.73, 8.72, 1.66], [2.63, 9.77, 4.33], [1.69, 9.97, 8.23], [6.07, 8.62, 9.77], [1.11, 6.57, 6.12], [0.22, 3.29, 4.95], [1.91, 8.46, 0.38], [5.19, 5.59, 4.78], [0.22, 7.78, 2.09], [9.24, 6.64, 8.01], [3.29, 3.92, 8.73], [5.03, 2.48, 9.98], [1.3, 2.03, 1.36], [8.49, 7.38, 5.8], [8.1, 4.09, 8.31]], "Ta": [[4.14, 4.56, 1.32], [4.18, 6.57, 6.97], [9.34, 3.38, 2.35], [8.05, 4.89, 4.41], [8.88, 9.44, 3.76]]}}, "density": {"method": "The volume that VASP's r²SCAN gave after the learned potential's quench.", "known_error": "Against 31 measured amorphous metals it was 3% high on average, and its root-mean-square error in a change was 9%.", "g_per_cm3": 8.72}}